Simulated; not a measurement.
{"formula": "CrCoAs", "space_group": "P-62m", "property": "orbital make-up of the electronic states", "method": {"name": "r²SCAN, with Löwdin's projections of the states", "program": "our DFT code", "known_error": "In our tests on 61 crystals, our DFT code and VASP agreed within 0.05 eV on a centre and 1 point on a share nine times in ten, but another choice of orbitals often changes a share by 10 to 60% of itself, and typically moves a centre by 0.1 eV, or by 0.3 for an early metal's d and 0.7 for a metal's p."}, "notes": ["Our DFT code projects the states on free atoms' orbitals, made orthogonal by Löwdin's method, and our own script averages over energy, so counts and shares are approximate.", "A shell's centre is the mean energy of the middle 80% of its filled states, over all its element's atoms, and its marks are the means around their 10% and 90% points. Its count includes its share of the bonds, so a formally empty shell has one too.", "Energies are from the Fermi level, and states are counted down to −12 eV, or −17 for Cr 3d, As 4s and As 4p. A shell may have gaps between its marks, so its centre is a mean and needn't be a level. Weight in a distant band can pull a mark far out, and the centre too.", "Densities of states are of both spins, and are converged to about 5%, except beside narrow peaks and in dips. Those at the Fermi level are averaged over about 0.1 eV, so beside a steep edge they take in its tail.", "The rest of the states lies in shells that aren't named, such as most elements' outer s, or in no orbital, as between the atoms. Most metals' empty p shells aren't projected on, so their neighbours' counts and shares take in part of that weight.", "The remaining notes are on the crystal's structure and ground state.", "r²SCAN puts the magnetic metals Cr, Fe and Co too low in energy beside many of their compounds, so one that has been made can seem unstable, most of all where that element is among its competing phases.", "r²SCAN can give a metal moments that are too large, or that the real one lacks, and can choose the wrong order.", "r²SCAN's large moments on Cr made several metals' volumes over 5% too large in our tests."], "caution": "The crystal's structure or ground state is in some doubt; see the notes after the results.", "structure": {"cell": {"a": 6.285, "c": 3.498}, "sites": [["Cr", "3f", 0.402, 0, 0], ["Co", "3g", 0.751, 0, 0.5], ["As", "1a", 0, 0, 0], ["As", "2d", "1/3", "2/3", 0.5]], "relaxed_in": "r²SCAN", "starting_structure": "a calculated one from the Materials Project"}, "values": {"filled_shells": {"Cr 3d": {"electrons_per_atom": 5.1, "centre_eV": -2.26, "lower_mark_eV": -5.3, "upper_mark_eV": -0.8}, "Co 3d": {"electrons_per_atom": 7.9, "centre_eV": -2.24, "lower_mark_eV": -4.5, "upper_mark_eV": -0.9}, "As 4s": {"electrons_per_atom": 1.5, "centre_eV": -12.83, "lower_mark_eV": -13.8, "upper_mark_eV": -9.2}, "As 4p": {"electrons_per_atom": 3.9, "centre_eV": -5.16, "lower_mark_eV": -7.1, "upper_mark_eV": -2.4}}, "states_at_the_fermi_level_per_eV_per_atom": 0.37, "mean_states_per_eV_per_atom_in_ranges_from_the_fermi_level": {"−1.5 to 0 eV": 0.94, "−0.3 to 0 eV": 0.29, "0 to 0.3 eV": 0.39, "0 to 1.5 eV": 0.61}, "shares_at_the_fermi_level_percent": {"Co 3d": 67, "Cr 3d": 19, "As 4p": 8, "As 4s": 2, "the rest": 4}, "states_at_the_fermi_level_per_eV_per_atom_of_its_element": {"Cr 3d": 0.21, "Co 3d": 0.75, "As 4s": 0.022, "As 4p": 0.085}}, "ground_state": {"method": "r²SCAN", "program": "our DFT code", "energy_above_hull_meV_per_atom": 47, "magnetic_order": "ferromagnetic"}, "notes_on_the_results": {"notes": ["Within 1.5 eV of the Fermi level the density of states, per eV and atom and averaged over about 0.1 eV, is highest (1.77) at the lower end of that range. Within 1.5 eV of the Fermi level it is lowest (0.25) at −0.15 eV.", "The remaining notes are on the crystal's structure and ground state.", "Another structure of this formula, one built by analogy with a form of MnCoAs, in space group Pnma, lies 12 meV per atom below the crystal."]}, "run_times": {"this_property": ["Our DFT code, r²SCAN single point with density of states (9 atoms, 490 k-points, 2,736-point k-mesh for the density of states, spin-polarised): 44 s on 16 vCPUs (AMD EPYC)."]}}